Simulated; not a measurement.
{"formula": "ScGe2TaO8", "space_group": "I-4m2", "property": "surface energy and band edges", "of": {"face": "(3 2 1)", "terminations": ["O, with Ge at 0.15 Å beneath it as cut", "GeO, with O at 0.34 Å beneath it as cut"]}, "method": {"name": "r²SCAN on a slab, with HSE06 for the band edges that are marked so", "program": "dft", "known_error": "We haven't tested such a face's values against measurement."}, "notes": ["The cut breaks 6.5 Sc–O (2.10 to 2.33 Å), 6.5 Ta–O (2.03 to 2.21 Å) and 5.2 Ge–O (1.74 Å) bonds per nm², for the two new faces together.", "The slab's two sides differ, so its energy and stress are their means, and any pair of numbers is in the order of the terminations.", "The slab is bare and stoichiometric. A learned potential (PET-OMat) chose its cut and starting positions, from which r²SCAN relaxed it, with its middle held. A reconstruction may have been missed.", "The values leave out spin–orbit coupling.", "The remaining notes are on the crystal's structure and ground state.", "In a wide-gap oxide of Ti, V, Nb, Ta, Mo or W, the gap in r²SCAN is typically 0 to 15% below the measured edge of absorption, by our tests."], "caution": "Some of these results are doubtful; see the notes after them.", "values": {"mean_surface_energy_J_per_m2": 1.43, "ionisation_energy_eV": null, "electron_affinity_eV": null, "mean_tensile_surface_stress_averaged_over_directions_N_per_m": -0.8, "outer_atoms_move_out_from_slab_middle_A": [{"O": 0.28}, {"Ge": -0.73, "O": 0.32}]}, "structure": {"cell": {"a": 6.572, "c": 6.209}, "sites": [["Sc", "2a", 0, 0, 0], ["Ge", "2b", 0, 0, 0.5], ["Ge", "2c", 0, 0.5, 0.25], ["Ta", "2d", 0, 0.5, 0.75], ["O", "8i", 0.1965, 0, 0.3125], ["O", "8i", 0.3163, 0, 0.9526]], "relaxed_in": "r²SCAN", "starting_structure": "a calculated one from the Alexandria database", "slab": {"atoms": 108, "thickness_A": 15.7, "surface_cell": {"a": 5.59, "b": 13.95, "gamma": 100.5}}}, "ground_state": {"method": "r²SCAN", "program": "dft", "energy_above_hull_meV_per_atom": 76, "magnetic_order": "none"}, "notes_on_the_results": {"notes": ["Once relaxed, the slab seems to have an electric field inside, which tilts its levels from one face to the other. So its levels are unreliable, and aren't given as values.", "Relaxing forms new Ge–O bonds of 1.68 Å in place of severed ones.", "It moves O atoms by up to 2.0 Å, so the values are of a face that has rearranged, and may no longer end as it was cut.", "The surface stress isn't converged with thickness: a thinner slab gives -0.5 N/m."]}, "run_times": {"this_property": ["The learned potential PET-OMat, first guess at the structure, which DFT may not use (12 atoms): 9 s on 4 vCPUs (Intel Xeon).", "The learned potential PET-OMat, screening and relaxations of candidate slabs, 5 runs (at most 128 atoms): from 98 s (1 face) to 9.2 min (13 faces) on 16 vCPUs (Intel Xeon), summing to 22 min.", "r²SCAN relaxation in a fixed cell, 6 runs (cell with vacuum): from 17 s (48 atoms, 9 k-points, 6 steps) to 92 s (60 atoms, 6 k-points, 6 steps) on 16 vCPUs, summing to 6.2 min.", "r²SCAN single point, 20 runs: from 10 s (60 atoms, 4 k-points, cell with vacuum) to 5.0 min (108 atoms, 40 k-points, cell with vacuum) on 16 vCPUs, summing to 27 min.", "r²SCAN single point, 6 runs: from 10 s (12 atoms, 128 k-points) to 47 s (48 atoms, 4 k-points, cell with vacuum) on 4 vCPUs (Intel Xeon), summing to 2.1 min.", "r²SCAN single point with band energies, 3 runs (cell with vacuum): from 74 s (96 atoms, 8 k-points, bands at 17 k-points) to 2.0 min (72 atoms, 16 k-points, bands at 16 k-points) on 16 vCPUs, summing to 5.0 min.", "r²SCAN single point with band energies, 2 runs (12 atoms, bands at 1 k-point): 20 s (32 k-points) and 21 s (4×4×4 k-mesh) on 4 vCPUs (Intel Xeon).", "HSE06 single point with band energies (12 atoms, 32 k-points, bands at 3 k-points): 15 s on 16 vCPUs (AMD EPYC).", "HSE06 single point, 3 runs (cell with vacuum): from 51 s (60 atoms, 4 k-points) to 77 s (48 atoms, 4 k-points) on 16 vCPUs, summing to 3.4 min.", "Together these used 17 vCPU-hours.", "These runs were for 5 cuts of its faces together."]}}